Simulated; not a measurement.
{"formula": "BaSrZn2O2Se2", "space_group": "P3m1", "property": "point defect", "of": {"defect": "La on Sr's site"}, "method": {"name": "HSE06 supercell at one k-point, with the atoms held where r²SCAN left them after a search in PBEsol, and corrected for its size", "program": "VASP 6.6.1, with our DFT code for the band gap and the permittivities, and pydefect 0.10.1 for the correction"}, "notes": ["Charges from +1 to −1 were calculated, in a supercell of 56 atoms whose images lie 10.8 Å apart. There, at one mean-value k-point, away from Γ, VASP relaxed eleven defect structures with PBEsol, and then, with r²SCAN, the best at each charge that the defect held. A relaxation stops, often at its first step in the second functional, once it is predicted to gain under 4 meV more in the first or 8 meV in the second, and that gain is counted. One that runs out of steps may have up to 50 meV left. The size correction (after Kumagai and Oba) uses a static permittivity of 9.0 to 11.9 by axis.", "Only the nearest neighbours are listed, so longer bonds may be left out.", "The remaining notes are on the crystal's structure and ground state.", "The gap in r²SCAN is typically 20 to 30% too narrow, by our tests."], "caution": "Some of these results are doubtful; see the notes after them.", "values": {"host_band_gap_eV": 3.14, "stable_charges": [1, 0], "transition_levels": [{"charges": "+1/0", "above_valence_band_eV": 3.11, "below_conduction_band_eV": 0.03, "kind": "shallow donor"}]}, "structure": {"cell": {"a": 4.091, "c": 12.048}, "sites": [["Ba", "1a", 0, 0, 0], ["Sr", "1b", "1/3", "2/3", 0.4996], ["Zn", "1c", "2/3", "1/3", 0.2891], ["Zn", "1c", "2/3", "1/3", 0.7716], ["O", "1c", "2/3", "1/3", 0.4456], ["O", "1c", "2/3", "1/3", 0.9285], ["Se", "1a", 0, 0, 0.6974], ["Se", "1b", "1/3", "2/3", 0.2145]], "relaxed_in": "r²SCAN", "starting_structure": "a calculated one from the Open Quantum Materials Database"}, "ground_state": {"method": "r²SCAN", "program": "our DFT code", "energy_above_hull_meV_per_atom": 24, "magnetic_order": "none"}, "notes_on_the_results": {"notes": ["VASP then ran HSE06 on two of the defect's structures and on the perfect cell, with the atoms held. Those are the states that were stable in r²SCAN or might become so, with any other spin that lay lowest in PBEsol but that neither of the two could hold, and the hybrid hasn't tested any other charge. The valence-band top is the perfect cell's highest level, moved by r²SCAN's step from its k-point to the true top, and the gap of 3.1 eV is HSE06's by our DFT code.", "As the Fermi level rises through the gap, the defect's charge goes from +1 to 0. (+1/0) is shallow: no deeper state of its electron was found, and a hydrogen-like model with a calculated band mass of 0.22 free-electron masses binds it by roughly 0.026 eV. No negative state was found to be stable in the gap.", "Counting from the valence-band top, the study from r²SCAN's energies, in the same gap, has (+1/0) shallow, about 0.026 eV from the conduction-band bottom by a hydrogen-like model.", "At a charge of +1, it has 3 O at 2.31 Å and 4 Se at 3.32 to 3.41 Å, where Sr had 3 O at 2.45 Å and 4 Se at 3.36 to 3.43 Å.", "In HSE06 some of the charge is in a band at a charge of 0, so that state is left out.", "Where La has a partly filled d or f shell, its levels are less sure, since its structures and spins come from semilocal functionals, and a hybrid too can misplace such a shell. At a charge of −1 the extra electrons spread widely from each of the search's usual starting structures that settled in PBEsol, whose conduction band lies too low. So four distorted starting structures were relaxed again at a k-point where that band lies 0.79 eV higher. The lowest structure that kept those electrons localised was relaxed in r²SCAN at the usual k-point, and kept them there too.", "These further numbers aren't settled. A state at a charge of 0 isn't counted, since some of the charge is in a band. If it is counted, then by HSE06's own states, at +1 and 0, (+1/0) lies 0.50 eV inside the conduction band. The energy of so spread an electron depends on the cell. At its one k-point, the perfect crystal's lowest empty level lies 0.79 eV above the conduction-band bottom, and the electron gains up to 0.11 eV by exchange with itself.", "A shallow level's depth isn't the hybrid's own, since the model takes its mass and permittivity from the study in r²SCAN. HSE06 often makes so wide a gap too narrow, by a few tenths of an eV or, in the widest, by over 2 eV, so levels may lie further from one edge or both than is given, and one just inside the true gap may be missed."], "on_the_method": {"known_error": "Twenty donors' levels were 0.13 eV from measured ones on average, but the eight deeper than 0.1 eV were 0.3 off and the worst 1.2."}}, "run_times": {"this_property": ["Our DFT code, r²SCAN single point (8 atoms, 72 k-points): 9 s on 4 vCPUs (AMD EPYC).", "Our DFT code, HSE06 single point (8 atoms, 72 k-points): 26 s on 16 vCPUs (AMD EPYC).", "Our DFT code, r²SCAN single point with band energies (8 atoms, 144 k-points, bands at 4 k-points): 9 s on 4 vCPUs (AMD EPYC).", "Our DFT code, r²SCAN DFPT Γ-point phonons, permittivity and Born charges with their ground state (8 atoms, 144 k-points, further k-points of its own for the field's response): 45 s on 16 vCPUs (AMD EPYC).", "pydefect, finite-size charge corrections, 14 runs: 2 to 4 s each on 4 vCPUs, summing to 40 s.", "Its runs, timed or not, include those on the perfect crystal, and the semilocal search for the defect's structures."]}}